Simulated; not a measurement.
{"series": "Capture at the levels of F_O–F_O in Hf₀.₅Zr₀.₅O₂ in hafnia's polar orthorhombic form, with Hf and Zr in alternate (001) planes", "what_changes": "the charge", "about": "These values are gathered from the members' own records, and the series may have further members that aren't given here. A pair of members is compared in the methods that have both. The methods disagree on it if two put it in opposite orders, each by more than any stated margin, and it's otherwise too close to tell if one is within that margin. Signs are counted likewise. A percentage is null where the mean size is within the margin. Agreement between methods doesn't show that they're right.", "quantities": [{"quantity": "the level above the valence band, in eV", "methods_and_checks": ["DFT, in supercells of 120 to 224 sites, with the screened hybrid HSE06, r²SCAN with 1/ε∞ of exact exchange (DD-r²SCAN), the middle-range hybrid HISS and plain r²SCAN. Each has its own band edges and its own curves, along the line between the two charges' minima. A small v is a vacancy. HSE06's levels passed their lab check, missing 55 measured ones, mostly in Si, Ge and GaN, by 0.13 eV on average (10% of the gap), while HISS's and r²SCAN's failed it. HSE06's differences within a host missed by 0.14 eV, nearly their own mean size, its only three in oxides were about 0.4 eV too shallow, and no gate oxide or silicon nitride was checked."], "members": [{"member": "(+2/+1)", "note": "It lies on site 1 of O's 4 kinds (1 Hf and 2 Zr at a mean 2.11 Å in the crystal) and site 2 of O's 4 kinds (2 Hf and 1 Zr at a mean 2.11 Å in the crystal). +1 is never the stable charge. Its own record has further notes.", "HSE06": 5.1, "DD-r²SCAN": 5.47, "HISS": 5.69, "r²SCAN": 4.27}, {"member": "(+1/0)", "note": "It lies on site 1 of O's 4 kinds (1 Hf and 2 Zr at a mean 2.11 Å in the crystal) and site 2 of O's 4 kinds (2 Hf and 1 Zr at a mean 2.11 Å in the crystal). +1 is never the stable charge. 0 is never the stable charge. Its own record has further notes.", "HSE06": 5.12, "DD-r²SCAN": 5.56, "HISS": 5.88, "r²SCAN": 4.32}, {"member": "(0/-1)", "note": "It lies on site 1 of O's 4 kinds (1 Hf and 2 Zr at a mean 2.11 Å in the crystal) and site 1 of O's 4 kinds (1 Hf and 2 Zr at a mean 2.11 Å in the crystal). 0 is never the stable charge. -1 is never the stable charge. Its own record has further notes.", "HSE06": 5.15, "DD-r²SCAN": 5.46, "HISS": 5.83, "r²SCAN": 4.27}, {"member": "(-1/-2)", "note": "It lies on site 1 of O's 4 kinds (1 Hf and 2 Zr at a mean 2.11 Å in the crystal) and site 1 of O's 4 kinds (1 Hf and 2 Zr at a mean 2.11 Å in the crystal). -1 is never the stable charge. Its own record has further notes.", "HSE06": 4.93, "DD-r²SCAN": 5.38, "HISS": 5.69, "r²SCAN": 4.12}], "agreement": {"margin": 0.03, "all methods": {"on_each_member's_sign": {"agree": 4, "disagree": 0}, "on_each_pair's_order": {"disagree": 0, "too_close_to_tell": 4}}, "DD-r²SCAN against HSE06": {"on_each_member's_sign": {"agree": 4, "disagree": 0}, "on_each_pair's_order": {"agree": 3, "disagree": 0, "too_close_to_tell": 3}, "mean_difference": 0.392, "mean_absolute_difference_as_percent_of_the_mean_size": 7.7, "mean_absolute_difference_in_changes_between_members_as_percent_of_their_mean_size": 72.1}, "HISS against HSE06": {"on_each_member's_sign": {"agree": 4, "disagree": 0}, "on_each_pair's_order": {"agree": 3, "disagree": 0, "too_close_to_tell": 3}, "mean_difference": 0.698, "mean_absolute_difference_as_percent_of_the_mean_size": 13.7, "mean_absolute_difference_in_changes_between_members_as_percent_of_their_mean_size": 86.8}, "r²SCAN against HSE06": {"on_each_member's_sign": {"agree": 4, "disagree": 0}, "on_each_pair's_order": {"agree": 3, "disagree": 0, "too_close_to_tell": 3}, "mean_difference": -0.83, "mean_absolute_difference_as_percent_of_the_mean_size": 16.4, "mean_absolute_difference_in_changes_between_members_as_percent_of_their_mean_size": 38.2}}}, {"quantity": "the mean of the two charges' relaxation energies, in eV", "methods_and_checks": ["DFT, in supercells of 120 to 224 sites, with the screened hybrid HSE06, r²SCAN with 1/ε∞ of exact exchange (DD-r²SCAN), the middle-range hybrid HISS and plain r²SCAN. Each has its own band edges and its own curves, along the line between the two charges' minima. A small v is a vacancy. These missed their lab check: 20 in HSE06, mostly in GaN, were too large by 0.17 eV on average (53% of their mean), as an offset and not a factor, though changes within a host were good to 28%."], "members": [{"member": "(+2/+1)", "note": "It lies on site 1 of O's 4 kinds (1 Hf and 2 Zr at a mean 2.11 Å in the crystal) and site 2 of O's 4 kinds (2 Hf and 1 Zr at a mean 2.11 Å in the crystal). +1 is never the stable charge. Its own record has further notes. HSE06's, DD-r²SCAN's, HISS's and r²SCAN's rest on an extended curve.", "HSE06": 0.89, "DD-r²SCAN": 0.96, "HISS": 1.04}, {"member": "(+1/0)", "note": "It lies on site 1 of O's 4 kinds (1 Hf and 2 Zr at a mean 2.11 Å in the crystal) and site 2 of O's 4 kinds (2 Hf and 1 Zr at a mean 2.11 Å in the crystal). +1 is never the stable charge. 0 is never the stable charge. Its own record has further notes. r²SCAN's rests on an extended curve.", "HSE06": 0.89, "DD-r²SCAN": 0.92, "HISS": 0.99, "r²SCAN": 0.73}, {"member": "(0/-1)", "note": "It lies on site 1 of O's 4 kinds (1 Hf and 2 Zr at a mean 2.11 Å in the crystal) and site 1 of O's 4 kinds (1 Hf and 2 Zr at a mean 2.11 Å in the crystal). 0 is never the stable charge. -1 is never the stable charge. Its own record has further notes. HSE06's, DD-r²SCAN's, HISS's and r²SCAN's rest on an extended curve."}, {"member": "(-1/-2)", "note": "It lies on site 1 of O's 4 kinds (1 Hf and 2 Zr at a mean 2.11 Å in the crystal) and site 1 of O's 4 kinds (1 Hf and 2 Zr at a mean 2.11 Å in the crystal). -1 is never the stable charge. Its own record has further notes.", "HSE06": 0.94, "DD-r²SCAN": 0.97, "HISS": 1.04, "r²SCAN": 0.83}]}, {"quantity": "the classical barrier to capturing an electron, in eV, where the level is in the gap and the curves give one under 2.5", "methods_and_checks": ["DFT, in supercells of 120 to 224 sites, with the screened hybrid HSE06, r²SCAN with 1/ε∞ of exact exchange (DD-r²SCAN), the middle-range hybrid HISS and plain r²SCAN. Each has its own band edges and its own curves, along the line between the two charges' minima. A small v is a vacancy. These missed their lab check: half of 16 in HSE06 were 0.12 to 2.3 eV where the measured activation energy is under 0.09, so a high one doesn't show that the real capture is slow."], "members": [{"member": "(+2/+1)", "note": "It lies on site 1 of O's 4 kinds (1 Hf and 2 Zr at a mean 2.11 Å in the crystal) and site 2 of O's 4 kinds (2 Hf and 1 Zr at a mean 2.11 Å in the crystal). +1 is never the stable charge. Its own record has further notes. HSE06's, DD-r²SCAN's, HISS's and r²SCAN's rest on an extended curve.", "HSE06": 0.03, "DD-r²SCAN": 0.0, "HISS": 0.01, "r²SCAN": 0.06}, {"member": "(+1/0)", "note": "It lies on site 1 of O's 4 kinds (1 Hf and 2 Zr at a mean 2.11 Å in the crystal) and site 2 of O's 4 kinds (2 Hf and 1 Zr at a mean 2.11 Å in the crystal). +1 is never the stable charge. 0 is never the stable charge. Its own record has further notes.", "HSE06": 0.04, "DD-r²SCAN": 0.0, "HISS": 0.03}, {"member": "(0/-1)", "note": "It lies on site 1 of O's 4 kinds (1 Hf and 2 Zr at a mean 2.11 Å in the crystal) and site 1 of O's 4 kinds (1 Hf and 2 Zr at a mean 2.11 Å in the crystal). 0 is never the stable charge. -1 is never the stable charge. Its own record has further notes. HSE06's, DD-r²SCAN's, HISS's and r²SCAN's rest on an extended curve."}, {"member": "(-1/-2)", "note": "It lies on site 1 of O's 4 kinds (1 Hf and 2 Zr at a mean 2.11 Å in the crystal) and site 1 of O's 4 kinds (1 Hf and 2 Zr at a mean 2.11 Å in the crystal). -1 is never the stable charge. Its own record has further notes.", "HSE06": 0.02, "DD-r²SCAN": 0.0, "HISS": 0.02, "r²SCAN": 0.08}]}]}